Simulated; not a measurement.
{"formula": "K3Pb2PaO6", "space_group": "P-3m1", "property": "effective masses", "method": {"name": "r²SCAN without spin–orbit coupling or phonons, as the bare bands' conductivity masses, averaged over each edge's carriers at 300 K", "program": "The DFT code and BoltzTraP2 26.3.1", "known_error": "We have no test on f bands, whose masses depend strongly on the functional."}, "notes": ["A carrier's mass is the harmonic mean over directions.", "The distance to the next band is the least at one k-point, among the states within 0.1 eV of the edge.", "Values are capped at 50 mₑ. A heavier mass is only rough, and the interpolation's noise can make it far too light.", "In reality an actinide's 5f bands are much changed by spin–orbit coupling and by correlation, which are left out, so the figures for any edge that is made of them are only a rough guide.", "Coordinates of k are in the reciprocal axes of the conventional cell.", "The remaining notes are on the crystal's structure and ground state.", "Few compounds of Pa have been made, so a missing competing phase is likelier than usual.", "Where empty 5f levels set the gap, that in r²SCAN can be far narrower than a hybrid functional's, and we haven't tested it against measurement.", "With spin–orbit coupling a gap in r²SCAN is usually too narrow, so it needn't be nearer the real one than the gap without."], "structure": {"cell": {"a": 6.173, "c": 7.126}, "sites": [["K", "1a", 0, 0, 0], ["K", "2d", "1/3", "2/3", 0.3713], ["Pb", "2d", "1/3", "2/3", 0.8478], ["Pa", "1b", 0, 0, 0.5], ["O", "6i", 0.1643, 0.8357, 0.6802]], "relaxed_in": "r²SCAN", "starting_structure": "a calculated one from the Alexandria database"}, "values": {"electron_mass_mₑ": 1.5, "electron_masses_by_direction_mₑ": {"in the ab plane": 1.0, "along c": "over 50"}, "electron_density_of_states_mass_mₑ": 4.4, "effective_density_of_conduction_states_at_300_K_per_cm3": 2.3e+20, "conduction_bottom_at": "K", "distance_to_the_next_conduction_band_eV": 0.41, "hole_mass_mₑ": 1.9, "hole_masses_by_direction_mₑ": {"in the ab plane": 2.3, "along c": 1.5}, "hole_density_of_states_mass_mₑ": 6.5, "effective_density_of_valence_states_at_300_K_per_cm3": 4.1e+20, "valence_top_at": "near k = (0, 0.38, 0.4)", "distance_to_the_next_valence_band_eV": 0.22}, "ground_state": {"method": "r²SCAN", "program": "dft", "energy_above_hull_meV_per_atom": 0, "magnetic_order": "none"}, "notes_on_the_results": {"notes": ["Electrons, whose edge lies at K: 1.00 mₑ in the ab plane and 300 along c, with a harmonic mean of 1.50. Their density-of-states mass, with all bands and valleys, is 4.41 mₑ. At the edge's own wavevector, the next band lies 0.54 eV higher. Among the states within 0.1 eV of the edge, that vertical distance falls to about 0.41 eV."]}, "run_times": {"this_property": ["r²SCAN single point with band energies, 2 runs (12 atoms, 4×4×4 k-mesh): 10 s (bands at 16 k-points) and 14 s (bands at 38 k-points) on 4 vCPUs (Intel Xeon).", "r²SCAN single point with band energies, 4 runs (12 atoms, 4×4×4 k-mesh): from 10 s (bands at 233 k-points) to 19 s (bands at 320 k-points) on 16 vCPUs (Intel Xeon), summing to 55 s.", "BoltzTraP2, band interpolation and Boltzmann transport (12 atoms, 5 bands, 501 irreducible k-points): 18 s on 4 vCPUs (AMD EPYC).", "Together these used 17 vCPU-minutes."]}}